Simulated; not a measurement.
{"material": "AlN with Mg on 8.33% of the cation sites and Si on 8.33% of the cation sites, as a (0001) film at 0% biaxial strain", "series": ["AlN with 4 Mg on cation sites and 4 X on cation sites, in a cell of 48 formula units, as a film at 0% strain: the element X changes", "AlN with 4 X on cation sites and 4 Si on cation sites, in a cell of 48 formula units, as a film at 0% strain: the element X changes", "AlN with n Mg on cation sites and n Si on cation sites, in a cell of 48 formula units, as a film at 0% strain: the number n changes", "AlN with 4 Mg on cation sites and 4 Si on cation sites, in a cell of 48 formula units, as a film: the strain changes"], "method": "Plane-wave PAW DFT in our DFT code, with static nuclei, in a neutral periodic cell of 48 formula units, Al40Mg4Si4N48. Structures were searched with the learned potential PET-MAD, which also proposed the steps, and relaxed on r²SCAN+rVV10's forces at the k-point (¼, ¼, ¼). Values in r²SCAN, PBEsol and LDA are each relaxed again in that functional, on its own lattice, and HSE06's are single points on the r²SCAN+rVV10 structures. Energies, gaps and charges are taken on four k-points that include Γ, after a search for lower electronic states, which also tries spin in the main method, and in the others if the gap is narrow. A gap is between the last filled and the first empty level there, a defect's included. The smooth cutoff is centred at 570 eV, or 510 eV in HSE06. The film is a bulk cell with no surfaces, whose plane is held at this strain from the same composition's stress-free wurtzite phase (positive is tensile). Its height is free. The cations are in one fixed quasi-random arrangement. Coordinations are Hoppe's effective ones, with their weighted bond lengths. The dopants' and vacancies' sites aren't searched again in the reversed state, so it can differ in energy. Uniform reversal is a climbing elastic band on which the columns of atoms along c are held in step. The atoms are otherwise free. A barrier is its top over the starting state. That top wasn't tested for a second unstable direction, so a lower way may lie beside it. The polarisation is half the charge that a reversal moves along c, by Berry phases. Those phases, and the images' and the reversed state's energies, are at (¼, ¼, ¼). The steepest slope is the field along c at which the band's own path would run downhill throughout. Nothing is relaxed in a field, so it only estimates the intrinsic coercive field. Real films switch by nuclei and moving walls, at lower fields. The free path holds no atoms, and its barrier depends on the cell's size. It was searched with PET-MAD, on which its way between the saddles rests. The other methods have only the saddle that is highest in the main one.", "known_errors": ["The checks against measurements give mean differences, for r²SCAN+rVV10 unless another method is named. Our marks were set beforehand. A value's is in brackets, and changes between compositions or stresses have to be within 50% of their size, with 80% going the right way.", "The polarisation, against the remanent one of AlScN, AlBN, AlYN, AlGdN, GaScN and ZnMgO films: 7% off on 15 values (mark 10%); the changes are 37% off; 6 of 6 go the right way. This met our marks.", "The steepest slope of a uniform reversal's energy against its polarisation, in stress-free cells, against alloy films' coercive fields: 4.0 times as large on 9 values (mark 50%). This missed our marks. In clamped AlScN it's 6 times. Films switch by nuclei and moving walls.", "That slope's relative changes, against those of coercive fields: the changes are 39% off; 12 of 14 go the right way. This met our marks.", "Barriers have no measured values. Other dopants weren't checked, nor the effects of vacancies.", "VASP's r²SCAN+rVV10 differs by 1% on 6 barriers (of 228 meV per formula unit on average).", "In undoped crystals, on 24 barriers (of 409 meV per formula unit on average), the differences from the RPA are 3% for r²SCAN+rVV10, 4% for r²SCAN, 8% for PBEsol, 4% for LDA and 2% for HSE06.", "The free path is searched twice, the second time harder, and the lower sound one is kept. ", "Our DFT code warns that the Berry phases' mesh is coarse, but 2×2×4 k-points changed 7 polarisations by 0.2% at most.", "Another quasi-random arrangement of the dopants changed 12 uniform barriers by 4% on average, and 19 meV per formula unit at most."], "starting_state": {"r²SCAN+rVV10": {"a_A": 3.109, "c_A": 4.983, "c_over_a": 1.603, "mean_u": 0.3817, "least_and_most_buckling_of_a_column_A": [0.49, 0.67], "volume_per_cation_site_A3": 20.86, "by_element": {"Al": {"coordination": 3.9, "bond_A": 1.885, "bader_charge_e": 2.5}, "Mg": {"coordination": 4.0, "bond_A": 2.024, "bader_charge_e": 1.69}, "Si": {"coordination": 3.9, "bond_A": 1.78, "bader_charge_e": 3.14}, "N": {"coordination": 3.8, "bond_A": 1.88, "bader_charge_e": -2.49}}, "mean_stress_in_the_plane_GPa": 0.0}, "gap_eV": {"r²SCAN+rVV10": 4.18, "HSE06": 4.96}}, "uniform_reversal": {"by the layered hexagonal structure": {"motion": "Each buckled layer flattens, and buckles the other way.", "barrier_meV_per_formula_unit": {"r²SCAN+rVV10": 420.5, "r²SCAN": 426.4, "PBEsol": 382.4, "LDA": 387.6, "HSE06": 417.6}, "polarisation_uC_per_cm2": {"r²SCAN+rVV10": 135.2, "r²SCAN": 135.0, "PBEsol": 134.0, "LDA": 136.2}, "steepest_slope_as_a_field_there_and_back_MV_per_cm": {"r²SCAN+rVV10": [38.8, 39.2], "r²SCAN": [39.0, 39.3], "PBEsol": [35.5, 35.4], "LDA": [36.6, 36.8]}, "reversed_state's_energy_meV_per_formula_unit": {"r²SCAN+rVV10": 2.1, "r²SCAN": 2.1, "PBEsol": 2.0, "LDA": 2.0}, "r²SCAN+rVV10": {"anions'_mean_travel_against_the_cations_A": 1.179, "effective_charge_of_an_anion_over_that_travel_e": -2.98, "images": {"charge_switched_uC_per_cm2": [0.0, 7.9, 19.2, 34.9, 58.6, 93.4, 134.9, 174.3, 209.3, 233.3, 250.6, 262.4, 270.3], "energy_meV_per_formula_unit": [0.0, 22.5, 77.8, 155.7, 259.5, 371.6, 420.8, 376.8, 270.5, 168.9, 83.6, 24.9, 2.1], "largest_force_left_eV_per_A": 0.03}}, "top": {"r²SCAN+rVV10": {"a_A": 3.109, "c_A": 4.406, "c_over_a": 1.417, "mean_u": 0.5, "least_and_most_buckling_of_a_column_A": [-0.01, 0.01], "volume_per_cation_site_A3": 18.44, "by_element": {"Al": {"coordination": 3.6, "bond_A": 1.825, "bader_charge_e": 2.53}, "Mg": {"coordination": 3.9, "bond_A": 1.939, "bader_charge_e": 1.69}, "Si": {"coordination": 3.5, "bond_A": 1.735, "bader_charge_e": 3.19}, "N": {"coordination": 3.5, "bond_A": 1.821, "bader_charge_e": -2.51}}, "mean_stress_in_the_plane_GPa": -33.2}, "gap_eV": {"r²SCAN+rVV10": 3.86, "HSE06": 4.57}}}}, "lowest_free_path_found": {"search": "PET-MAD relaxed 10 paths, towards 1 reversed state. The one that was kept, by its r²SCAN+rVV10 top, began as the route by the layered hexagonal structure, taken by single columns. It has 21 high summits in PET-MAD, of which r²SCAN+rVV10 refined 1.", "barrier_meV_per_formula_unit": {"r²SCAN+rVV10": 83.1, "r²SCAN": 79.6, "PBEsol": 81.2, "LDA": 84.4, "HSE06": 80.1}, "r²SCAN+rVV10": {"barrier_eV_per_cell": 3.99, "barrier_over_the_lowest_uniform_one": 0.2, "columns_at_the_top": {"under a fifth of the way": 13, "on their way": 1, "over four fifths of the way": 10}}, "top": {"r²SCAN+rVV10": {"a_A": 3.109, "c_A": 5.056, "c_over_a": 1.626, "mean_u": 0.4836, "least_and_most_buckling_of_a_column_A": [-0.68, 0.7], "volume_per_cation_site_A3": 21.17, "by_element": {"Al": {"coordination": 3.9, "bond_A": 1.878, "bader_charge_e": 2.5}, "Mg": {"coordination": 3.9, "bond_A": 2.017, "bader_charge_e": 1.69}, "Si": {"coordination": 4.0, "bond_A": 1.774, "bader_charge_e": 3.15}, "N": {"coordination": 3.8, "bond_A": 1.873, "bader_charge_e": -2.49}}, "mean_stress_in_the_plane_GPa": -1.5}, "gap_eV": {"r²SCAN+rVV10": 3.85, "HSE06": 4.6}}}, "changes": {"from": "AlN with Mg on 8.33% of the cation sites and Si on 8.33% of the cation sites, stress-free", "the barrier to uniform reversal by the layered hexagonal structure, in meV per formula unit": {"r²SCAN+rVV10": 200.1, "r²SCAN": 197.1, "PBEsol": 195.1, "LDA": 202.3, "HSE06": 199.8, "methods_agree_on_the_sign": "yes"}, "the barrier on the lowest free path found, in meV per formula unit": {"r²SCAN+rVV10": -3.2, "r²SCAN": -3.2, "PBEsol": -3.1, "LDA": -3.0, "HSE06": -3.1, "methods_agree_on_the_sign": "yes"}, "the polarisation that reverses by the layered hexagonal structure, in μC/cm²": {"r²SCAN+rVV10": 0.0, "r²SCAN": 0.0, "PBEsol": 0.0, "LDA": 0.0, "methods_agree_on_the_sign": "too close to tell"}}, "r²SCAN+rVV10_structure_at_the_top_by_the_layered_hexagonal_structure": {"cell_A": [[9.328, 0.0, 0.0], [0.0, 10.771, 0.0], [0.0, 0.0, 8.811]], "fractional_positions": {"Al": "0.0027 0.0001 0.9756; 0.1680 0.2473 0.9760; 0.9986 0.1685 0.2210; 0.1695 0.4194 0.2128; 0.9979 0.0003 0.4654; 0.1663 0.2535 0.4646; 0.9994 0.1662 0.7198; 0.1618 0.4112 0.7277; 0.0004 0.5005 0.9679; 0.1659 0.7532 0.9574; 0.0015 0.6662 0.2226; 0.1690 0.9148 0.2301; 0.0012 0.4997 0.4725; 0.1676 0.7467 0.4838; 0.9985 0.6661 0.7189; 0.1646 0.9205 0.7107; 0.3326 0.9994 0.9748; 0.4964 0.2513 0.9635; 0.3355 0.1667 0.2312; 0.4975 0.4208 0.2150; 0.5001 0.2531 0.4771; 0.3315 0.1634 0.7096; 0.3328 0.4997 0.9415; 0.5017 0.7484 0.9537; 0.5006 0.9128 0.2209; 0.5001 0.7459 0.4871; 0.5018 0.9200 0.7201; 0.8339 0.2523 0.9671; 0.6634 0.1695 0.2112; 0.6670 0.0005 0.4669; 0.8308 0.2487 0.4735; 0.6665 0.1643 0.7297; 0.8361 0.4155 0.7191; 0.6667 0.4999 0.9540; 0.8348 0.7482 0.9689; 0.8310 0.9169 0.2121; 0.6651 0.4993 0.4863; 0.8338 0.7529 0.4723; 0.6726 0.6692 0.7176; 0.8343 0.9185 0.7292", "Mg": "0.3358 0.9986 0.4671; 0.5025 0.4136 0.7256; 0.3322 0.6717 0.7314; 0.6647 0.0002 0.9734", "Si": "0.3348 0.6629 0.2094; 0.3326 0.5011 0.4983; 0.8325 0.4184 0.2219; 0.6665 0.6633 0.2242", "N": "0.9996 0.0001 0.2213; 0.1663 0.2533 0.2212; 0.9991 0.1694 0.4651; 0.1745 0.4238 0.4677; 0.9988 0.0027 0.7196; 0.1642 0.2481 0.7194; 0.9986 0.1681 0.9757; 0.1666 0.4166 0.9708; 0.9926 0.4952 0.2221; 0.1777 0.7426 0.2215; 0.9989 0.6650 0.4637; 0.1578 0.9100 0.4659; 0.9997 0.4995 0.7186; 0.1561 0.7550 0.7203; 0.0018 0.6651 0.9777; 0.1658 0.9164 0.9753; 0.3342 0.9996 0.2167; 0.4990 0.2559 0.2227; 0.3321 0.1761 0.4687; 0.4912 0.4256 0.4651; 0.3326 0.9977 0.7259; 0.4995 0.2406 0.7184; 0.3327 0.1669 0.9725; 0.4990 0.4208 0.9752; 0.3319 0.5081 0.2245; 0.5004 0.7345 0.2216; 0.3340 0.6570 0.4640; 0.5092 0.9068 0.4629; 0.3232 0.4964 0.7147; 0.5114 0.7522 0.7205; 0.3328 0.6649 0.9769; 0.4917 0.9085 0.9780; 0.6666 0.0020 0.2252; 0.8320 0.2614 0.2204; 0.6659 0.1692 0.4667; 0.8329 0.4168 0.4625; 0.6691 0.0000 0.7141; 0.8336 0.2513 0.7205; 0.6667 0.1778 0.9734; 0.8338 0.4196 0.9784; 0.6749 0.5025 0.2227; 0.8246 0.7442 0.2213; 0.6685 0.6641 0.4587; 0.8338 0.9166 0.4674; 0.6774 0.5051 0.7186; 0.8354 0.7506 0.7199; 0.6676 0.6645 0.9830; 0.8424 0.9112 0.9735"}}, "run_times": ["one route's r²SCAN+rVV10 relaxations and elastic bands in our DFT code, with starts and steps from PET-MAD (96 atoms): 687 s on 8 vCPUs (AMD EPYC 9755).", "a search for paths with PET-MAD, and its r²SCAN+rVV10 saddles in our DFT code, 2 runs (96 atoms): 2,778 to 7,007 s each on 16 vCPUs (AMD EPYC 9755).", "r²SCAN+rVV10 single points in our DFT code, with a search for lower electronic states and Bader charges (96 atoms): 239 s on 8 vCPUs (AMD EPYC 9755).", "the phases, bands and saddle relaxed again in r²SCAN, in our DFT code, with steps from PET-MAD (96 atoms): 482 s on 8 vCPUs (AMD EPYC 9755).", "r²SCAN single points in our DFT code, with a search for lower electronic states (96 atoms): 76 s on 8 vCPUs (AMD EPYC 9755).", "the phases, bands and saddle relaxed again in PBEsol, in our DFT code, with steps from PET-MAD (96 atoms): 404 s on 8 vCPUs (AMD EPYC 9755).", "PBEsol single points in our DFT code, with a search for lower electronic states (96 atoms): 51 s on 8 vCPUs (AMD EPYC 9755).", "the phases, bands and saddle relaxed again in LDA, in our DFT code, with steps from PET-MAD (96 atoms): 387 s on 8 vCPUs (AMD EPYC 9755).", "LDA single points in our DFT code, with a search for lower electronic states (96 atoms): 53 s on 8 vCPUs (AMD EPYC 9755).", "HSE06 single points in our DFT code, with a search for lower electronic states (96 atoms): 23 s on one H100.", "r²SCAN+rVV10 single points in our DFT code, with a search for lower electronic states and Berry phases (96 atoms): 142 s on 8 vCPUs (AMD EPYC 9755).", "r²SCAN single points in our DFT code, with a search for lower electronic states and Berry phases (96 atoms): 151 s on 8 vCPUs (AMD EPYC 9755).", "PBEsol single points in our DFT code, with a search for lower electronic states and Berry phases (96 atoms): 79 s on 8 vCPUs (AMD EPYC 9755).", "LDA single points in our DFT code, with a search for lower electronic states and Berry phases (96 atoms): 88 s on 8 vCPUs (AMD EPYC 9755)."]}